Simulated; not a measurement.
{"formula": "Eu3Fe5O12", "space_group": "Ia-3d", "property": "a calculation that gave no result", "of": "relaxed structure and ground state", "method": {"name": "AM05", "program": "VASP 6.6.1", "in_general": "The crystal is relaxed with density functional theory in VASP, a plane-wave PAW code, using AM05, a GGA functional, with spin. DFT starts from a learned potential's guess (PET-MAD or PET-OMat) where that lies near the starting structure, and from the starting structure too where the guess goes far. A few collinear magnetic orders are tried wherever a moment survives, and the relaxation keeps the starting symmetry unless such an order lowers it. All this is at 0 K, for perfectly ordered crystals, without zero-point energy, spin–orbit coupling, a Hubbard U or long-range dispersion forces. VASP gives the energies, forces and stresses, and our own optimiser moves the atoms and the cell, with the stress corrected for the finite cutoff."}, "notes": ["Its times may leave out other runs that it had begun."], "structure": {"relaxed_in": null, "starting_structure": "a measured one from the Crystallography Open Database", "before_relaxation": {"space_group": "Ia-3d", "cell": {"a": 12.497}, "sites": [["Eu", "24c", 0.125, 0, 0.25], ["Fe", "16a", 0, 0, 0], ["Fe", "24d", 0.375, 0, 0.25], ["O", "96h", 0.0278, 0.0555, 0.6485]]}}, "notes_on_the_results": {"notes": ["It was stopped before it finished."]}, "run_times": {"this_calculation": ["The learned potential PET-OMat, first guess at the structure, which DFT may not use (80 atoms): 8 s on 4 vCPUs (AMD EPYC).", "VASP, AM05 single point (80 atoms, 2×2×2 k-mesh, spin-polarised, light settings): 3.7 h on 32 vCPUs (AMD EPYC).", "The learned potential PET-OMat, finite-difference Hessian to precondition DFT's relaxation (80 atoms): 17 s on 4 vCPUs (Intel Xeon).", "VASP, AM05 relaxation, unfinished (80 atoms, 3×3×3 k-mesh, spin-polarised): 5.0 h on 32 vCPUs (AMD EPYC).", "Together these used 278 vCPU-hours."]}}